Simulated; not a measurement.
{"conductor": "Rh (fcc)", "boundary": "Σ5 (210)[001] symmetric tilt boundary", "disorientation_deg": 36.9, "series": ["The resistance of grain boundaries in Rh (fcc): symmetric tilt about [001]", "The resistance of grain boundaries in Rh (fcc): symmetric tilt about [11-2]", "The resistance of grain boundaries in Rh (fcc): the misorientation of the (310) twin, on other planes through [001]", "The resistance of the Σ5 (210)[001] symmetric tilt boundary in cubic conductors"], "method": "Landauer transmission at zero bias between two semi-infinite perfect crystals, from plane-wave PAW DFT in our DFT code, in r²SCAN, PBEsol and LAK (the meta-GGA of Lebeda, Aschebrock and Kümmel), all on one structure. The junction's potential comes from a slab of 59 atoms, with about 15 Å or more of each crystal, k-points that span 38 Å or more, a Gaussian smearing of 0.1 eV and no search for lower electronic states. The program then solved that slab again with Fermi–Dirac occupations at 300 K, on k-points that it chose for an error of 1% in the resistance (392 inequivalent ones in r²SCAN, where the table of runs counts the first run's). Each crystal's potential comes from a bulk run of its own. The plane waves fade out smoothly around 450 eV in r²SCAN, 360 eV in PBEsol and 570 eV in LAK. The conductance per area, G, is averaged over the electrons' energies at 300 K, with the atoms at rest, and is summed over 566 inequivalent k-points in r²SCAN, which the program refined. With G₁ and G₂ the perfect crystals' ballistic conductances, the specific resistance is 1/G − (1/G₁ + 1/G₂)/2, a formula that takes the arriving electrons' directions to be randomised. 1 fΩ m² is 10⁻¹⁵ Ω m².", "structure_found_by": "The clean boundary is flat, ordered and at 0 K. 1,798 trials on interatomic potentials, ranked by the learned potential PET-MAD, proposed its forms. r²SCAN relaxed the best in a periodic bicrystal, whose boundaries are about 13 Å apart, and this is the lowest that ended soundly, or the simplest that ties with it. It was then set between two perfect crystals at r²SCAN's lattice, which were held at the offset of that bicrystal's grains, and r²SCAN relaxed the 20 Å between them again, in a slab with about 7 Å or more of each.", "tests": "On 15 ordered grain boundaries in 11 conductors, 25 Å of each crystal in the slab changed the resistance by at most 0.5%. Relaxing a region about 10 Å thicker around each of those boundaries changed its resistance by at most 2%. As a second code, SIESTA with TBtrans repeated 200 of our smaller ordered boundaries in PBEsol, on the same structures and by the same formula. Of those, 95 had a guest, and 183 were drawn at random. It gave no result on 2 more. Our DFT code's whole resistance differed from SIESTA's by a median 1.3%, and by at most 20%.", "lab_check": "This method missed its lab check. As a share of what measured polycrystals show for each boundary crossed, which is itself uncertain by up to twofold, the median resistance of clean coincidence boundaries was about 90% in Al, 20% in Cu and 20% in Ni. Against less certain measurements it was about 50% in Au and 80% in Mo. Aluminium's coherent twin resisted 9 times as much as in its one measurement, in each of two programs. Earlier studies by this method missed too, as real boundaries in bulk metals resisted more than the calculated ones.", "doubts": ["Some of these results are doubtful; see the notes after them."], "results": {"r²SCAN": {"specific_resistance_fOhm_m2": 0.309, "conductance_per_fOhm_m2": 1.362, "perfect_crystal's_ballistic_conductance_per_fOhm_m2": 2.36, "percent_of_channels_reflected": 42.2, "program's_estimate_of_the_k_sum's_error_in_the_conductance_percent": 0.6}, "PBEsol": {"specific_resistance_fOhm_m2": 0.318, "conductance_per_fOhm_m2": 1.343, "perfect_crystal's_ballistic_conductance_per_fOhm_m2": 2.34, "percent_of_channels_reflected": 42.7, "program's_estimate_of_the_k_sum's_error_in_the_conductance_percent": 0.6}, "LAK": {"specific_resistance_fOhm_m2": 0.302, "conductance_per_fOhm_m2": 1.383, "perfect_crystal's_ballistic_conductance_per_fOhm_m2": 2.37, "percent_of_channels_reflected": 41.8, "program's_estimate_of_the_k_sum's_error_in_the_conductance_percent": 0.6}}, "range_across_methods_as_percent_of_their_mean": 5.0, "resistivity_that_one_such_boundary_across_a_line_every_10_nm_would_add_uOhm_cm": {"r²SCAN": 3.09, "PBEsol": 3.18, "LAK": 3.02}, "copper_calculated_likewise": {"boundary": "Σ5 (210)[001] symmetric tilt boundary", "specific_resistance_fOhm_m2": {"r²SCAN": 0.142, "PBEsol": 0.14, "LAK": 0.146}, "this_boundary's_over_that": {"r²SCAN": 2.2, "PBEsol": 2.3, "LAK": 2.1}}, "the_boundary": {"about": "In r²SCAN, for the clean boundary in the periodic bicrystal. A bond joins atoms within 3.24 Å. An atom is disturbed if its neighbours lie, as a root mean square, over a tenth of the shortest bond from their places in either grain.", "lattice_constants_A": [3.801, 3.801, 3.801], "energy_J_m2": 1.457, "excess_volume_A3_per_A2": 0.38, "repeat's_area_A2": 16.1, "the_boundary's_plane_is": "no mirror or glide plane", "disturbed_atoms_per_nm2": 31.0, "net_bonds_missing_per_nm2": 18.6, "shortest_distances_A": {"bicrystal": {"Rh–Rh": 2.37}, "bulk": {"Rh–Rh": 2.69}}}, "its_electrons": {"method": "r²SCAN", "percent_reflected_at_0.15_eV_below_the_Fermi_level_at_it_and_0.15_eV_above": [44, 42, 41], "least_and_most_Bader_charge_e": {"between_the_crystals": {"Rh": [-0.03, 0.01]}, "in_the_lower_crystal": {"Rh": 0.0}}}, "structure": {"repeat_in_the_plane_A": [[3.8006, 0.0, 0.0], [-1.9003, 4.2492, 0.0]], "lower_crystal": {"fills_the_heights_below_A": 3.121, "vectors_A": [[-3.8006, 0.0, 0.0], [-1.9003, -4.2492, 0.0], [-1.9003, -1.6997, 0.8498]], "atoms_A": [["Rh", 0.95, 3.43, 6.945]]}, "atoms_between_A": [["Rh", 0.95, 1.737, 3.546], ["Rh", 2.85, 0.033, 4.395], ["Rh", -0.95, 2.578, 5.243], ["Rh", 0.95, 0.881, 6.102], ["Rh", 0.95, 3.433, 6.923], ["Rh", 2.85, 1.732, 7.796], ["Rh", 0.95, 0.033, 8.659], ["Rh", 0.95, 2.597, 9.462], ["Rh", 2.85, 0.871, 10.348], ["Rh", -0.95, 3.419, 11.254], ["Rh", 0.95, 1.702, 11.901], ["Rh", 0.95, 4.228, 13.089], ["Rh", 0.95, 1.633, 14.268], ["Rh", -0.95, 3.364, 14.91], ["Rh", 2.85, 0.813, 15.817], ["Rh", 0.95, 2.535, 16.699], ["Rh", -0.95, 4.22, 17.507], ["Rh", 2.85, 1.671, 18.37], ["Rh", 0.95, 3.37, 19.239], ["Rh", 0.95, 0.818, 20.062], ["Rh", -0.95, 2.516, 20.922], ["Rh", 0.95, 4.221, 21.769], ["Rh", 0.95, 1.674, 22.619]], "upper_crystal": {"fills_the_heights_above_A": 23.044, "vectors_A": [[3.8006, 0.0, 0.0], [1.9003, 4.2492, 0.0], [1.9003, 1.6997, 0.8498]], "atoms_A": [["Rh", 0.95, 0.819, 20.069]]}}, "notes_on_the_results": {"doubts": ["In the transmission's longer slab r²SCAN leaves a force of 0.10 eV/Å on a relaxed atom."]}, "run_times": ["r²SCAN relaxation between two leads, in our DFT code (39 atoms): 35 s on 16 vCPUs (AMD EPYC).", "r²SCAN transmission in our DFT code (59 atoms): 160 s on one H200.", "PBEsol transmission in our DFT code (59 atoms): 141 s on one H200.", "LAK transmission in our DFT code (59 atoms): 216 s on one H200."]}